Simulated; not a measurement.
{"formula": "La2AgInS5", "space_group": "Cmc2_1", "property": "elastic stiffness", "method": {"name": "r²SCAN, from the stresses under strains of about 1% with the atoms relaxed, at 0 K", "program": "dft", "known_error": "In our tests of r²SCAN on semiconductors and insulators without moments, the bulk modulus was typically 6% from the measured one (167 crystals), and the shear modulus 4%, mostly too high (57)."}, "notes": ["The constants are the independent ones, in Voigt's notation, with x along a and y in the plane of a and b.", "The first three moduli are a polycrystal's, as Hill's means of Reuss's and Voigt's bounds, and they give the sound speeds and the Debye temperature. The hydrostatic bulk modulus is a single crystal's, in the limit of zero pressure. The minimum conductivity is Cahill's estimate of what vibrations alone would carry in the same solid fully disordered, at high temperature, and isn't the crystal's.", "An elastically stable crystal can still have unstable vibrations.", "The remaining notes are on the crystal's structure and ground state.", "r²SCAN puts Cu's and Ag's filled d levels too high, so such a compound's gap is typically 0.6 to 1.1 eV too narrow, and can close."], "values": {"bulk_modulus_GPa": 66.0, "shear_modulus_GPa": 26.9, "young_modulus_GPa": 71.1, "poisson_ratio": 0.32, "elastically_stable": true, "elastic_constants_GPa": {"C11": 135, "C12": 47.6, "C13": 51.4, "C22": 89.5, "C23": 42.4, "C33": 98.3, "C44": 22.1, "C55": 27.1, "C66": 26.8}, "density_g_per_cm3": 5.37, "hydrostatic_bulk_modulus_GPa": 64.6, "bulk_modulus_bounds_GPa": [64.6, 67.3], "shear_modulus_bounds_GPa": [26.5, 27.3], "universal_anisotropy_index": 0.18, "bulk_over_shear_modulus": 2.45, "young_moduli_along_x_y_z_GPa": [98.8, 65.2, 70.6], "linear_compressibilities_along_x_y_z_per_TPa": [2.77, 7.0, 5.71], "longitudinal_sound_speed_km_per_s": 4.35, "transverse_sound_speed_km_per_s": 2.24, "mean_sound_speed_km_per_s": 2.51, "debye_temperature_K": 264, "minimum_lattice_thermal_conductivity_W_per_m_K": 0.61}, "structure": {"cell": {"a": 4.091, "b": 17.466, "c": 11.437}, "sites": [["Ag", "4a", 0, 0.2283, 0], ["La", "4a", 0, 0.1166, 0.2901], ["La", "4a", 0, 0.1264, 0.67], ["In", "4a", 0, 0.4131, 0.4665], ["S", "4a", 0, 0.0313, 0.0553], ["S", "4a", 0, 0.3, 0.3269], ["S", "4a", 0, 0.3071, 0.6462], ["S", "4a", 0, 0.3691, 0.9837], ["S", "4a", 0, 0.4872, 0.2716]], "relaxed_in": "r²SCAN", "starting_structure": "a calculated one from the Alexandria database"}, "ground_state": {"method": "r²SCAN", "program": "dft", "energy_above_hull_meV_per_atom": 34, "magnetic_order": "none"}, "run_times": {"this_property": ["r²SCAN relaxation in a fixed cell for the elastic constants, 7 runs (18 atoms, 81 k-points): from 38 s (6 steps) to 69 s (7 steps) on 16 vCPUs (AMD EPYC), summing to 6.0 min."]}}